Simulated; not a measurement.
{"formula": "NaZr2TiF11", "space_group": "C2/m", "property": "refractive index and optical absorption", "method": {"name": "r²SCAN+U by independent particles, moved to HSE06's gap, without excitons, local fields, phonons or spin–orbit coupling", "program": "dft", "known_error": "We have no test on magnets, and in our tests on 54 other crystals with direct gaps over 1.2 eV, it missed the refractive index measured below the gap by 3% on average."}, "notes": ["In a magnet one shift for all transitions is crude, and those within an ion's own shell, which colour many such crystals, are missing.", "HSE06 can hold up moments and open a false gap in a compound that is really a metal, as many with one d electron or a mixed valence are.", "The onsets share the error of HSE06's gap. In our tests on 44 magnetic insulators of 3d metals, HSE06 missed the measured gap, mostly an edge of absorption, by 0.7 eV on average, and was usually too wide.", "Coordinates of k are in the reciprocal axes of the conventional cell.", "The remaining notes are on the crystal's structure and ground state.", "In our tests on five chlorides and bromides, the gap in r²SCAN with a U was up to 1.5 eV too narrow. We have tested no fluoride, whose gap may be several eV too narrow.", "r²SCAN+U can choose the wrong magnetic order, or give one to a crystal that really has none."], "caution": "The crystal's structure or ground state is in some doubt; see the notes after the results.", "values": {"refractive_index_at_long_wavelengths": 1.58, "electronic_permittivity": 2.51, "refractive_index_at_589_nm": 1.45, "refractive_index_at_589_nm_by_polarisation": {"nearly perpendicular to the bc plane": 0.81, "at 6° from c": 1.7, "along b": 1.84}, "birefringence_at_long_wavelengths": 0.139, "birefringence_at_589_nm": 1.031, "abbe_number": null, "onset_of_direct_absorption_at_1_per_μm_eV": 1.78, "onset_above_band_gap_eV": 0.02, "onset_of_direct_absorption_at_10_per_μm_eV": 2.27, "direct_absorption_at_589_nm_per_μm": 7.1, "efficiency_of_an_ideal_solar_cell_0.5_μm_thick_by_direct_absorption_percent": 22.6}, "structure": {"cell": {"a": 9.239, "b": 6.81, "c": 7.855, "beta": 116.3}, "sites": [["Na", "2a", 0, 0, 0], ["Zr", "4i", 0.4984, 0, 0.7679], ["Ti", "2c", 0, 0, 0.5], ["F", "2d", 0, 0.5, 0.5], ["F", "4g", 0, 0.3304, 0], ["F", "4i", 0.2531, 0, 0.6478], ["F", "4i", 0.2652, 0, 0.1075], ["F", "8j", 0.0122, 0.2087, 0.3037]], "relaxed_in": "r²SCAN+U (U = 1.4 eV on Ti)", "starting_structure": "a calculated one from the Materials Project"}, "ground_state": {"method": "r²SCAN+U", "program": "dft", "energy_above_hull_meV_per_atom": 12, "magnetic_order": "ferromagnetic", "kind_of_order_is_decided_in_this_method": false}, "notes_on_the_results": {"notes": ["Every transition is moved up by 0.64 eV, which makes the least direct gap 1.78 eV, as in HSE06. That is also its band gap, to within 0.02 eV.", "The transition across r²SCAN+U's least direct gap, at a point near k = (0.67, 0, 0), is weak: its Kane energy 2|p|²/m is 0.10 eV, as a mean over polarisations. No transition at that point up to 3.0 eV higher has a mean Kane energy of 1 eV.", "Some polarisation reaches 1 per μm at 1.78 eV, and at 2.11 eV all of them do, a spread of 0.33 eV. The first polarisation lies nearly perpendicular to the bc plane and the last at 4° from c, 90° apart.", "Up to 9 eV, the mean ε₂, smoothed, has peaks of 1.2 at 2.0 eV, 1.2 at 2.4 eV, 0.32 at 3.2 eV and 2.6 at 8.9 eV.", "Light of 589 nm lies above the direct gap, so the index there is the real part of a complex one, which we haven't tested and which can change fast with the wavelength. The mean index doesn't rise from 656 nm to 486, where it is 1.87 and 0.97, so it has no Abbe number.", "The mean indices, the absorption, its onsets and the efficiency are from n and k averaged over the three principal polarisations, whose permittivities are the eigenvalues of the complex tensor. The electronic permittivity is the mean of those eigenvalues in the static limit, and so needn't be the mean index squared. At 589 nm the three polarisations have indices of 0.81, 1.70 and 1.84, and coefficients 4πk/λ of 18, 0.88 and 2.8 per μm. The onsets that are given for single polarisations are for linear ones, which needn't be these. Where the polarisations differ much, a real film or powder can be far from their mean, depending on its grains' size and orientation. Strong transitions at lower photon energies push at least one polarisation's ε₁ near or below zero there. Local fields and those transitions' lifetimes would move and weaken that resonance, so the values at this wavelength are only rough.", "Sunlight (AM1.5G) offers 20.7 mA/cm² above the band gap of 1.76 eV, of which a film 500 nm thick on a mirror, with no reflection at its front, absorbs 16.8. With only the radiative loss of a perfect absorber with that gap, a film's efficiency would be 22.6%.", "The remaining notes are on the crystal's structure and ground state.", "The magnetic order is undecided, since the lowest states are too close to rank with confidence.", "The gap depends on the order: in r²SCAN+U and on the same k-points, another state, with opposed spins and no net moment, has a gap that is 0.08 eV wider."]}, "run_times": {"this_property": ["HSE06 single point with band energies (15 atoms, 36 k-points, bands at 7 k-points, spin-polarised): 39 s on 16 vCPUs (AMD EPYC).", "r²SCAN+U single point with independent-particle optics, 2 runs (15 atoms, 192 k-points, spin-polarised): 28 s (1 k-point for the optics, 35 empty bands) and 9.5 min (62 empty bands) on 16 vCPUs (AMD EPYC).", "Together these used 2.8 vCPU-hours."]}}